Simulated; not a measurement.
{"formula": "ZnGaON", "space_group": "Pmc2_1", "property": "phonon spectrum", "method": {"name": "harmonic phonons by finite displacements in r²SCAN", "program": "The DFT code for the forces and phonopy 4.13 for the interpolation, with our own scripts for the force constants and sums", "known_error": "In our tests of r²SCAN on insulators without moments, the highest optical frequency at Γ, without any longitudinal shift, was typically 1.3% from the measured one (91 crystals) and the entropy at 298 K 1.2% (62), with nine in ten within about 6 and 4%, but one soft polar mode was 30% too low."}, "notes": ["The force constants are from frozen waves at 12 distinct wavevectors, on a superlattice that is at least 10 Å across.", "The LO–TO splitting is from Born charges and ε∞ found by perturbation theory with r²SCAN.", "The optical frequencies at Γ are without the shift of the longitudinal modes.", "The sums over the modes are given whether or not the crystal survives to each temperature, and leave out anharmonicity and thermal expansion.", "An instability between the calculated wavevectors could be missed, as could a weak one to a uniform strain.", "The Debye temperature is that of a Debye spectrum with the same mean frequency, and can lie far from the usual one, which rests on the sound waves.", "The dispersion's lines are in the reciprocal axes of the conventional cell, and run from Γ up to the wave that doubles the primitive cell. A point with * is interpolated, which is least sure for the lowest branches, and can make a real mode imaginary. At ζ = 0 the longitudinal modes have their shift for that direction.", "Wavevectors q are in the reciprocal axes of the conventional cell.", "The remaining notes are on the crystal's structure and ground state.", "The gap of an oxide of Zn, Cd, In or tetravalent Sn in r²SCAN is often half the real one."], "structure": {"cell": {"a": 3.203, "b": 5.593, "c": 5.199}, "sites": [["Zn", "2a", 0, 0.1532, 0], ["Ga", "2b", 0.5, 0.329, 0.4868], ["O", "2b", 0.5, 0.3481, 0.8582], ["N", "2a", 0, 0.1821, 0.3791]], "relaxed_in": "r²SCAN", "starting_structure": "a calculated one from the Open Quantum Materials Database"}, "values": {"has_imaginary_modes": false, "highest_frequency_cm-1": 779, "optical_frequencies_at_gamma_cm-1": [109, 114, 114, 150, 153, 199, 259, 274, 295, 333, 340, 429, 449, 469, 515, 578, 580, 637, 647, 670, 686], "highest_longitudinal_frequency_at_gamma_cm-1": 779, "frequencies_at_zone_boundary_cm-1": {"q = (0, 1/2, 0)": [79, 90, 92, 96, 131, 145, 176, 176, 192, 199, 268, 274, 335, 343, 448, 457, 512, 562, 604, 619, 655, 661, 672, 685], "q = (0, 0, 1/2)": [87, 87, 87, 87, 136, 136, 138, 138, 209, 209, 292, 292, 337, 337, 447, 447, 540, 540, 599, 599, 656, 656, 678, 678], "q = (1/2, 1/2, 0)": [109, 113, 145, 154, 155, 162, 184, 208, 244, 258, 303, 306, 416, 419, 441, 462, 522, 527, 543, 554, 623, 624, 744, 752], "q = (0, 1/2, 1/2)": [116, 116, 124, 124, 131, 131, 146, 146, 236, 236, 246, 246, 340, 340, 477, 477, 535, 535, 609, 609, 653, 653, 678, 678], "q = (1/2, 0, 1/2)": [124, 124, 130, 130, 172, 172, 186, 186, 255, 255, 310, 310, 414, 414, 460, 460, 535, 535, 551, 551, 621, 621, 748, 748], "q = (1/2, 1/2, 1/2)": [128, 128, 130, 130, 148, 148, 153, 153, 275, 275, 320, 320, 406, 406, 457, 457, 529, 529, 541, 541, 625, 625, 745, 745], "q = (1/2, 0, 0)": [142, 151, 157, 158, 175, 186, 188, 191, 222, 247, 271, 311, 422, 446, 472, 478, 528, 528, 540, 547, 619, 623, 735, 764]}, "dispersion_cm-1": {"(ζ, 0, 0)": {"ζ = 0": [0, 0, 0, 109, 114, 114, 150, 157, 199, 259, 274, 295, 333, 424, 429, 449, 469, 515, 578, 580, 637, 647, 670, 779], "ζ = 1/8*": [42, 44, 86, 122, 122, 150, 155, 174, 198, 255, 269, 289, 352, 431, 434, 451, 474, 517, 574, 576, 634, 643, 688, 778], "ζ = 1/4": [83, 88, 140, 146, 146, 162, 186, 198, 216, 253, 258, 281, 386, 436, 455, 458, 487, 525, 562, 565, 627, 634, 719, 775], "ζ = 3/8*": [119, 127, 162, 162, 171, 175, 181, 197, 230, 250, 260, 298, 413, 443, 467, 472, 506, 539, 547, 548, 623, 624, 734, 768], "ζ = 1/2": [142, 151, 157, 158, 175, 186, 188, 191, 222, 247, 271, 311, 422, 446, 472, 478, 528, 528, 540, 547, 619, 623, 735, 764]}, "(0, ζ, 0)": {"ζ = 0": [0, 0, 0, 109, 114, 114, 151, 153, 199, 263, 274, 295, 333, 340, 429, 469, 485, 577, 580, 635, 637, 667, 670, 686], "ζ = 1/8*": [24, 25, 50, 109, 116, 123, 146, 152, 201, 257, 273, 293, 333, 340, 431, 474, 483, 575, 584, 632, 641, 667, 670, 686], "ζ = 1/4*": [48, 48, 98, 105, 121, 133, 144, 150, 205, 240, 270, 287, 334, 341, 436, 473, 489, 571, 591, 628, 646, 665, 671, 685], "ζ = 3/8*": [67, 72, 97, 115, 128, 142, 147, 167, 203, 216, 267, 279, 335, 343, 442, 464, 505, 566, 599, 623, 652, 663, 671, 685], "ζ = 1/2": [79, 90, 92, 96, 131, 145, 176, 176, 192, 199, 268, 274, 335, 343, 448, 457, 512, 562, 604, 619, 655, 661, 672, 685]}, "(0, 0, ζ)": {"ζ = 0": [0, 0, 0, 109, 114, 114, 150, 153, 199, 259, 277, 295, 333, 340, 449, 458, 515, 572, 578, 608, 647, 665, 670, 686], "ζ = 1/8*": [25, 26, 57, 110, 113, 115, 146, 152, 191, 262, 281, 290, 333, 340, 448, 457, 517, 569, 581, 608, 647, 664, 671, 685], "ζ = 1/4*": [49, 50, 107, 107, 111, 121, 138, 149, 173, 264, 282, 289, 334, 339, 447, 454, 522, 561, 586, 607, 649, 662, 673, 684], "ζ = 3/8*": [70, 70, 99, 99, 129, 132, 145, 145, 170, 243, 287, 293, 336, 338, 446, 450, 530, 551, 593, 604, 652, 660, 675, 681], "ζ = 1/2": [87, 87, 87, 87, 136, 136, 138, 138, 209, 209, 292, 292, 337, 337, 447, 447, 540, 540, 599, 599, 656, 656, 678, 678]}}, "density_of_states": {"bin_width_cm-1": 40, "percent_of_modes": [0, 1, 7, 16, 10, 3, 8, 4, 2, 3, 3, 8, 3, 8, 5, 6, 3, 2, 5, 1]}, "mean_frequency_cm-1": 365, "mean_frequency_by_element_cm-1": {"Zn": 182, "Ga": 240, "O": 447, "N": 591}, "debye_temperature_of_the_mean_frequency_K": 700, "widest_gap_cm-1": 13, "branch_groups": [{"branches": 12, "range_cm-1": [0, 320], "kinetic_energy_percent": {"Zn": 48, "Ga": 44}}, {"branches": 12, "range_cm-1": [333, 779], "kinetic_energy_percent": {"N": 46, "O": 46}}], "zero_point_energy_meV_per_atom": 67.9, "vibrational_free_energy_meV_per_atom": {"50 K": 68, "100 K": 66, "200 K": 57, "298 K": 41, "600 K": -45, "1000 K": -213}, "vibrational_entropy_J_per_K_mol_atoms": {"50 K": 1.1, "100 K": 4.7, "200 K": 12.6, "298 K": 19.3, "600 K": 34.2, "1000 K": 46.3}, "isochoric_heat_capacity_J_per_K_mol_atoms": {"50 K": 2.9, "100 K": 8.0, "200 K": 14.9, "298 K": 18.8, "600 K": 23.0, "1000 K": 24.2}, "isochoric_specific_heat_at_298_K_J_per_g_K": 0.456, "mean_on_site_force_constant_N_per_m": {"Zn": 162, "Ga": 316, "O": 201, "N": 308}, "rms_displacement_along_one_axis_at_298_K_Å": {"Zn": 0.077, "Ga": 0.065, "O": 0.072, "N": 0.071}, "rms_displacement_along_one_axis_at_0_K_Å": {"Zn": 0.041, "Ga": 0.036, "O": 0.052, "N": 0.05}, "rms_displacement_by_axis_at_298_K_Å": {"Zn": {"a": 0.081, "b": 0.074, "c": 0.076}, "Ga": {"a": 0.062, "b": 0.067, "c": 0.067}, "O": {"a": 0.076, "b": 0.07, "c": 0.07}, "N": {"a": 0.066, "b": 0.072, "c": 0.074}}}, "ground_state": {"method": "r²SCAN", "program": "dft", "energy_above_hull_meV_per_atom": 42, "magnetic_order": "none"}, "notes_on_the_results": {"notes": ["The zone's boundary is listed only where a wave doubles the cell. The softest mode there has 49% of its kinetic energy on Ga and 34% on Zn, and moves the atoms mostly along a.", "The remaining notes are on the crystal's structure and ground state.", "The crystal lies 42 meV per atom above another structure of this formula, one from our own calculations in space group P3m1."]}, "run_times": {"this_property": ["r²SCAN single point, 17 runs (8 atoms, 256 k-points): 11 to 19 s each on 4 vCPUs (AMD EPYC), summing to 4.3 min.", "r²SCAN single point, 72 runs: from 7 s (16 atoms, 128 k-points) to 25 s (32 atoms, 4×4×4 k-mesh) on 16 vCPUs (AMD EPYC), summing to 16 min.", "r²SCAN DFPT permittivity and Born charges with their ground state (8 atoms, 160 k-points, further k-points of its own for the field's response): 28 s on 16 vCPUs (AMD EPYC).", "phonopy, phonon spectrum and thermal properties from given force constants (8 atoms): 5 s on 4 vCPUs (AMD EPYC).", "phonopy, phonon density of states from given force constants (8 atoms): 3 s on 4 vCPUs (AMD EPYC).", "phonopy, phonon dispersion from given force constants (8 atoms): 2 s on 4 vCPUs (AMD EPYC).", "Together these used 4.8 vCPU-hours."]}}